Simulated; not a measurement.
{"formula": "Y2Cu4Ga3Al", "space_group": "P-4m2", "property": "Bader charges", "method": {"name": "r²SCAN, with Bader's analysis of the density", "program": "our DFT code", "known_error": "In our tests on over 100 crystals, our DFT code's and VASP's mean charges of an element differed by 0.01 e in the median, and by about 0.3 e at most, in perchlorates, where our DFT code's match a calculation with all the electrons."}, "notes": ["Sites are numbered by element in the order of the structure's list, and are given only where an element's atoms differ by 0.05 e or more.", "A Bader charge is not an oxidation state: in a salt it's usually smaller, and in an alloy it also counts how the atoms share the space.", "Our own script averages the atoms' charges, and gives any maximum of the density on a bond between two like atoms of a non-metal or metalloid to those atoms.", "Electrons between the atoms, as in an electride, count as an atom's unless the density has a maximum there."], "values": {"mean_charges_e": {"Y": 1.73, "Cu": -0.9, "Ga": -0.36, "Al": 1.24}, "charges_of_unlike_sites_e": {"Cu1": -0.45, "Cu2": -0.45, "Cu3": -1.35}, "mean_basin_volumes_Å3": {"Y": 15.9, "Cu": 18.0, "Ga": 18.0, "Al": 10.7}}, "structure": {"cell": {"a": 4.076, "c": 10.128}, "sites": [["Y", "2g", 0, 0.5, 0.2455], ["Cu", "1a", 0, 0, 0], ["Cu", "1b", 0.5, 0.5, 0], ["Cu", "2g", 0, 0.5, 0.6358], ["Ga", "1c", 0.5, 0.5, 0.5], ["Ga", "2g", 0, 0.5, 0.8703], ["Al", "1d", 0, 0, 0.5]], "relaxed_in": "r²SCAN", "starting_structure": "a calculated one from the Alexandria database"}, "ground_state": {"method": "r²SCAN", "program": "our DFT code", "energy_above_hull_meV_per_atom": 7, "magnetic_order": "none"}, "run_times": {"this_property": ["Our DFT code, r²SCAN single point with Bader charges (10 atoms, 576 k-points): 55 s on 4 vCPUs (AMD EPYC)."]}}